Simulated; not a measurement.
{"series": "Ions by the loss of I from ZrClₙI, in the gas", "what_changes": "the number of Cl ligands, n", "about": "These values are gathered from the members' own records, and the series may have further members that aren't given here. A pair of members is compared in the methods that have both. The methods disagree on it if two put it in opposite orders, each by more than any stated margin, and it's otherwise too close to tell if one is within that margin. Signs are counted likewise. A percentage is null where the mean size is within the margin. Agreement between methods doesn't show that they're right.", "quantities": [{"quantity": "the threshold at 0 K of dissociative attachment, with the electron on what is lost, in eV", "methods_and_checks": ["A threshold is the least energy that an electron has to bring for the parts at rest, with no barrier or resonance calculated, and a negative one means that the step gives out energy. Single points in PySCF, in a triple-zeta basis with diffuse functions (quadruple zeta for CCSD(T)), on ωB97X-D3(BJ) structures, with a shared spin–orbit shift and, unless the value is vertical, zero-point energy. A member may never have been made. Each ion has the lowest form that any start reached. Other isomers weren't searched for, and may lie lower. Thresholds of attachment aren't checked against measurements."], "members": [{"member": "e⁻ + ZrI → Zr + I⁻", "note": "The doublet of ZrI lies too close to its quartet to be sure of its spin. One determinant may give only part of the spin–orbit lowering of the free Zr, so thresholds that produce it may be too high.", "ωB97M-V": 0.19, "PBE0-D3(BJ)": 0.66, "r²SCAN-D4": 0.66, "B2GP-PLYP-D3(BJ)": 0.41, "CCSD(T)": 0.09}, {"member": "e⁻ + ZrClI → ZrCl + I⁻", "note": "The doublet of ZrCl lies too close to its quartet to be sure of its spin.", "ωB97M-V": 0.89, "PBE0-D3(BJ)": 0.88, "r²SCAN-D4": 0.82, "B2GP-PLYP-D3(BJ)": 1.17, "CCSD(T)": 1.03}, {"member": "e⁻ + ZrCl2I → ZrCl2 + I⁻", "ωB97M-V": 0.76, "PBE0-D3(BJ)": 0.8, "r²SCAN-D4": 0.8, "B2GP-PLYP-D3(BJ)": 0.99, "CCSD(T)": 0.83}, {"member": "e⁻ + ZrCl3I → ZrCl3 + I⁻", "ωB97M-V": 0.32, "PBE0-D3(BJ)": 0.44, "r²SCAN-D4": 0.44, "B2GP-PLYP-D3(BJ)": 0.64, "CCSD(T)": 0.43}], "agreement": {"margin": 0.05, "all methods": {"on_each_member's_sign": {"agree": 4, "disagree": 0}, "on_each_pair's_order": {"agree": 4, "disagree": 1, "too_close_to_tell": 1}}, "PBE0-D3(BJ) against ωB97M-V": {"on_each_member's_sign": {"agree": 4, "disagree": 0}, "on_each_pair's_order": {"agree": 5, "disagree": 1}, "mean_difference": 0.155, "mean_absolute_difference_as_percent_of_the_mean_size": 29.6, "mean_absolute_difference_in_changes_between_members_as_percent_of_their_mean_size": 59.8}, "r²SCAN-D4 against ωB97M-V": {"on_each_member's_sign": {"agree": 4, "disagree": 0}, "on_each_pair's_order": {"agree": 4, "disagree": 1, "too_close_to_tell": 1}, "mean_difference": 0.14, "mean_absolute_difference_as_percent_of_the_mean_size": 32.4, "mean_absolute_difference_in_changes_between_members_as_percent_of_their_mean_size": 66.9}, "B2GP-PLYP-D3(BJ) against ωB97M-V": {"on_each_member's_sign": {"agree": 4, "disagree": 0}, "on_each_pair's_order": {"agree": 6, "disagree": 0}, "mean_difference": 0.262, "mean_absolute_difference_as_percent_of_the_mean_size": 48.6, "mean_absolute_difference_in_changes_between_members_as_percent_of_their_mean_size": 13.8}, "CCSD(T) against ωB97M-V": {"on_each_member's_sign": {"agree": 4, "disagree": 0}, "on_each_pair's_order": {"agree": 6, "disagree": 0}, "mean_difference": 0.055, "mean_absolute_difference_as_percent_of_the_mean_size": 19.4, "mean_absolute_difference_in_changes_between_members_as_percent_of_their_mean_size": 29.9}}}, {"quantity": "the threshold at 0 K of dissociative ionisation, in eV", "methods_and_checks": ["A threshold is the least energy that an electron has to bring for the parts at rest, with no barrier or resonance calculated, and a negative one means that the step gives out energy. Single points in PySCF, in a triple-zeta basis with diffuse functions (quadruple zeta for CCSD(T)), on ωB97X-D3(BJ) structures, with a shared spin–orbit shift and, unless the value is vertical, zero-point energy. A member may never have been made. Each ion has the lowest form that any start reached. Other isomers weren't searched for, and may lie lower. The check that follows covers only the members that are marked as within it. On 16 measured thresholds of dissociative ionisation (of halomethanes, three hydrides and three carbonyls), ωB97M-V is off by a mean of 0.25 eV (2.1%), which passes the limit of 3% that was set beforehand, as do its trends."], "members": [{"member": "e⁻ + ZrI → Zr⁺ + I + 2 e⁻", "note": "The spin–orbit shift, which is only rough for a transition metal's ions, is 0.28 eV for this value. The doublet of ZrI lies too close to its quartet to be sure of its spin. Its own record has more doubts.", "ωB97M-V": 9.67, "PBE0-D3(BJ)": 9.95, "r²SCAN-D4": 10.02, "B2GP-PLYP-D3(BJ)": 9.84, "CCSD(T)": 9.65}, {"member": "e⁻ + ZrClI → ZrCl⁺ + I + 2 e⁻", "ωB97M-V": 10.33, "PBE0-D3(BJ)": 10.48, "r²SCAN-D4": 10.49, "B2GP-PLYP-D3(BJ)": 10.55, "CCSD(T)": 10.44}, {"member": "e⁻ + ZrCl2I → ZrCl2⁺ + I + 2 e⁻", "ωB97M-V": 10.89, "PBE0-D3(BJ)": 11.0, "r²SCAN-D4": 11.0, "B2GP-PLYP-D3(BJ)": 11.14, "CCSD(T)": 11.03}, {"member": "e⁻ + ZrCl3I → ZrCl3⁺ + I + 2 e⁻", "ωB97M-V": 11.13, "PBE0-D3(BJ)": 11.22, "r²SCAN-D4": 11.21, "B2GP-PLYP-D3(BJ)": 11.39, "CCSD(T)": 11.25}], "agreement": {"margin": 0.05, "all methods": {"on_each_member's_sign": {"agree": 4, "disagree": 0}, "on_each_pair's_order": {"agree": 6, "disagree": 0}}, "PBE0-D3(BJ) against ωB97M-V": {"on_each_member's_sign": {"agree": 4, "disagree": 0}, "on_each_pair's_order": {"agree": 6, "disagree": 0}, "mean_difference": 0.157, "mean_absolute_difference_as_percent_of_the_mean_size": 1.5, "mean_absolute_difference_in_changes_between_members_as_percent_of_their_mean_size": 12.3}, "r²SCAN-D4 against ωB97M-V": {"on_each_member's_sign": {"agree": 4, "disagree": 0}, "on_each_pair's_order": {"agree": 6, "disagree": 0}, "mean_difference": 0.175, "mean_absolute_difference_as_percent_of_the_mean_size": 1.7, "mean_absolute_difference_in_changes_between_members_as_percent_of_their_mean_size": 17.4}, "B2GP-PLYP-D3(BJ) against ωB97M-V": {"on_each_member's_sign": {"agree": 4, "disagree": 0}, "on_each_pair's_order": {"agree": 6, "disagree": 0}, "mean_difference": 0.225, "mean_absolute_difference_as_percent_of_the_mean_size": 2.1, "mean_absolute_difference_in_changes_between_members_as_percent_of_their_mean_size": 6.1}, "CCSD(T) against ωB97M-V": {"on_each_member's_sign": {"agree": 4, "disagree": 0}, "on_each_pair's_order": {"agree": 6, "disagree": 0}, "mean_difference": 0.0875, "mean_absolute_difference_as_percent_of_the_mean_size": 0.9, "mean_absolute_difference_in_changes_between_members_as_percent_of_their_mean_size": 9.9}}}, {"quantity": "the threshold at 0 K of dissociative attachment, with the electron on what remains, in eV", "methods_and_checks": ["A threshold is the least energy that an electron has to bring for the parts at rest, with no barrier or resonance calculated, and a negative one means that the step gives out energy. Single points in PySCF, in a triple-zeta basis with diffuse functions (quadruple zeta for CCSD(T)), on ωB97X-D3(BJ) structures, with a shared spin–orbit shift and, unless the value is vertical, zero-point energy. A member may never have been made. Each ion has the lowest form that any start reached. Other isomers weren't searched for, and may lie lower. Thresholds of attachment aren't checked against measurements."], "members": [{"member": "e⁻ + ZrI → Zr⁻ + I", "note": "The spin–orbit shift, which is only rough for a transition metal's ions, is 0.28 eV for this value. The doublet of ZrI lies too close to its quartet to be sure of its spin. Its own record has more doubts.", "ωB97M-V": 2.82, "PBE0-D3(BJ)": 3.03, "r²SCAN-D4": 2.99, "B2GP-PLYP-D3(BJ)": 3.13, "CCSD(T)": 2.71}, {"member": "e⁻ + ZrClI → ZrCl⁻ + I", "note": "In the reference determinant of B2GP-PLYP-D3(BJ), ZrCl⁻ is a mixture of spins (⟨S²⟩ is 2.22, against 2.00 for a pure triplet), which makes B2GP-PLYP-D3(BJ) less sure.", "ωB97M-V": 2.68, "PBE0-D3(BJ)": 2.9, "r²SCAN-D4": 2.93, "B2GP-PLYP-D3(BJ)": 3.01, "CCSD(T)": 2.67}, {"member": "e⁻ + ZrCl2I → ZrCl2⁻ + I", "note": "The spin–orbit shift, which is only rough for a transition metal's ions, is 0.32 eV for this value.", "ωB97M-V": 2.13, "PBE0-D3(BJ)": 2.5, "r²SCAN-D4": 2.47, "B2GP-PLYP-D3(BJ)": 2.43, "CCSD(T)": 2.19}, {"member": "e⁻ + ZrCl3I → ZrCl3⁻ + I", "note": "The methods disagree on the spin of ZrCl3⁻: the triplet is lower in PBE0-D3(BJ), by up to 0.02 eV. The relaxed ZrCl3⁻ is taken as the singlet in every method. In the reference determinant of B2GP-PLYP-D3(BJ), ZrCl3⁻ is a mixture of spins (⟨S²⟩ is 0.62, against 0.00 for a pure singlet), which makes B2GP-PLYP-D3(BJ) less sure.", "ωB97M-V": 1.83, "PBE0-D3(BJ)": 2.12, "r²SCAN-D4": 2.16, "B2GP-PLYP-D3(BJ)": 2.26, "CCSD(T)": 1.91}], "agreement": {"margin": 0.05, "all methods": {"on_each_member's_sign": {"agree": 4, "disagree": 0}, "on_each_pair's_order": {"agree": 5, "disagree": 0, "too_close_to_tell": 1}}, "PBE0-D3(BJ) against ωB97M-V": {"on_each_member's_sign": {"agree": 4, "disagree": 0}, "on_each_pair's_order": {"agree": 6, "disagree": 0}, "mean_difference": 0.272, "mean_absolute_difference_as_percent_of_the_mean_size": 11.5, "mean_absolute_difference_in_changes_between_members_as_percent_of_their_mean_size": 15.6}, "r²SCAN-D4 against ωB97M-V": {"on_each_member's_sign": {"agree": 4, "disagree": 0}, "on_each_pair's_order": {"agree": 6, "disagree": 0}, "mean_difference": 0.273, "mean_absolute_difference_as_percent_of_the_mean_size": 11.5, "mean_absolute_difference_in_changes_between_members_as_percent_of_their_mean_size": 16.8}, "B2GP-PLYP-D3(BJ) against ωB97M-V": {"on_each_member's_sign": {"agree": 4, "disagree": 0}, "on_each_pair's_order": {"agree": 6, "disagree": 0}, "mean_difference": 0.342, "mean_absolute_difference_as_percent_of_the_mean_size": 14.5, "mean_absolute_difference_in_changes_between_members_as_percent_of_their_mean_size": 11.6}, "CCSD(T) against ωB97M-V": {"on_each_member's_sign": {"agree": 4, "disagree": 0}, "on_each_pair's_order": {"agree": 5, "disagree": 0, "too_close_to_tell": 1}, "mean_difference": 0.005, "mean_absolute_difference_as_percent_of_the_mean_size": 2.7, "mean_absolute_difference_in_changes_between_members_as_percent_of_their_mean_size": 18.2}}}]}